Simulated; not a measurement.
{"formula": "Ca3SbAs", "space_group": "Pmmn", "property": "Seebeck coefficient against doping and temperature", "of": {"carriers": "holes"}, "method": {"name": "Boltzmann equation at a constant relaxation time, on HSE06's bands with spin–orbit coupling, as our own script fitted them to its levels and r²SCAN's", "program": "The DFT code and BoltzTraP2 26.3.1", "known_error": "In our tests on 16 doped crystals with gaps under 1 eV in r²SCAN, it missed 66 measured coefficients by 20 μV/K in the median, and nine in ten by under 70. Our checks add no k-points between the lines that a note describes, so a value can occasionally be off by several times what they show, above all where many bands cross near an edge, as in a supercell."}, "notes": ["Each mass is that of one parabolic band with as many holes and the same conductivity or Seebeck coefficient.", "The values without an axis are for grains of all orientations side by side.", "While one sign of carrier conducts, the coefficient depends on how the relaxation time changes with energy, and not on its length. The second set of values has scattering in proportion to the density of states, which in doped crystals missed measurements by more, nearly always falling short, and sometimes had the wrong sign.", "The highest power factor is sought among the dopings of 10¹⁷ to 10²¹ per cm³ that give the coefficient the carriers' own sign, and leave the Fermi level within 0.5 eV of the gap.", "Doping only moves the Fermi level in the static crystal's bands, which is crude at 10²¹ per cm³. Phonon drag and polarons are left out, and whether the crystal can be so doped or so heated isn't calculated.", "The remaining notes are on the crystal's structure and ground state.", "Without spin–orbit coupling, a narrow gap in r²SCAN+rVV10 of a compound of Sb, Te, Hg or Tl can be too wide as well as too narrow."], "values": {"net_doping_per_cm3": [1e+18, 1e+19, 1e+20, 1e+21], "seebeck_coefficient_microvolt_per_K": {"300 K": [437, 246, 94, 17], "600 K": [540, 344, 164, 50], "900 K": [599, 408, 220, 88]}, "seebeck_coefficient_with_scattering_by_density_of_states_microvolt_per_K": {"300 K": [372, 182, 39, -15], "600 K": [467, 271, 92, -19], "900 K": [522, 330, 141, -4]}, "seebeck_coefficient_by_axis_microvolt_per_K": {"a": {"300 K": [441, 252, 108, 47], "600 K": [566, 371, 197, 120], "900 K": [650, 469, 287, 174]}, "b": {"300 K": [436, 245, 93, 11], "600 K": [538, 342, 161, 30], "900 K": [596, 400, 210, 55]}, "c": {"300 K": [434, 242, 85, -8], "600 K": [522, 326, 140, 23], "900 K": [547, 380, 189, 63]}}, "conductivity_over_relaxation_time_1e18_per_ohm_m_s": {"300 K": [0.059, 0.58, 4.7, 18], "600 K": [0.044, 0.43, 3.7, 17], "900 K": [0.032, 0.32, 2.9, 16]}, "conductivity_over_relaxation_time_by_axis_1e18_per_ohm_m_s": {"a": {"300 K": [0.02, 0.19, 1.6, 11], "600 K": [0.016, 0.16, 1.5, 12], "900 K": [0.015, 0.14, 1.4, 13]}, "b": {"300 K": [0.14, 1.3, 11, 41], "600 K": [0.1, 1.0, 8.6, 37], "900 K": [0.074, 0.72, 6.5, 32]}, "c": {"300 K": [0.02, 0.19, 1.5, 2.6], "600 K": [0.013, 0.13, 1.1, 2.8], "900 K": [0.009, 0.087, 0.75, 2.8]}}, "undoped_seebeck_coefficient_microvolt_per_K": {"600 K": -94, "900 K": -142}, "undoped_seebeck_coefficient_with_scattering_by_density_of_states_microvolt_per_K": {"600 K": -181, "900 K": -70}, "undoped_seebeck_coefficient_by_axis_microvolt_per_K": {"a": {"600 K": -741, "900 K": -491}, "b": {"600 K": 786, "900 K": 554}, "c": {"600 K": -842, "900 K": -721}}, "undoped_conductivity_over_relaxation_time_1e18_per_ohm_m_s": {"600 K": 4e-05, "900 K": 0.0038}, "undoped_conductivity_over_relaxation_time_by_axis_1e18_per_ohm_m_s": {"a": {"600 K": 3.5e-05, "900 K": 0.0032}, "b": {"600 K": 5.3e-05, "900 K": 0.0045}, "c": {"600 K": 3.2e-05, "900 K": 0.0035}}, "undoped_carriers_of_each_sign_per_cm3": {"600 K": 420000000000000.0, "900 K": 5.1e+16}, "fermi_level_below_the_valence_band_top_eV": {"300 K": [-0.07, 0.0, 0.1, 0.32], "600 K": [-0.2, -0.08, 0.06, 0.3], "900 K": [-0.37, -0.19, 0.01, 0.27]}, "conductivity_mass_in_electron_masses": {"300 K": [0.47, 0.49, 0.61, 1.5], "600 K": [0.64, 0.65, 0.75, 1.6], "900 K": [0.88, 0.89, 0.98, 1.8]}, "seebeck_mass_in_electron_masses": {"300 K": [0.64, 0.65, 0.72, 0.56], "600 K": [0.72, 0.72, 0.75, 0.85], "900 K": [0.8, 0.8, 0.82, 1.0]}, "highest_power_factor_over_relaxation_time_1e10_W_per_m_K2_s": {"300 K": 4.5, "600 K": 10, "900 K": 15}, "doping_at_that_power_factor_per_cm3": {"300 K": 4e+19, "600 K": 1e+20, "900 K": 2e+20}, "seebeck_coefficient_at_that_power_factor_microvolt_per_K": {"300 K": 139, "600 K": 161, "900 K": 166}, "gap_of_these_bands_eV": 1.19}, "structure": {"origin_choice": 2, "cell": {"a": 4.525, "b": 7.194, "c": 9.097}, "sites": [["Ca", "2a", 0.25, 0.25, 0.0707], ["Ca", "4e", 0.25, 0.0124, 0.6632], ["Sb", "2b", 0.25, 0.75, 0.1505], ["As", "2a", 0.25, 0.25, 0.3941]], "relaxed_in": "r²SCAN+rVV10", "starting_structure": "a calculated one from the Alexandria database"}, "ground_state": {"method": "r²SCAN+rVV10", "program": "dft", "energy_above_hull_meV_per_atom": 6, "magnetic_order": "none"}, "notes_on_the_results": {"notes": ["The bands are r²SCAN's, corrected by a fit to HSE06's own levels at 38 k-points. Near the edges the fit misses a point that is left out of it by about 5 meV, on average.", "The bands have a gap of 1.19 eV, against a gap of 1.00 eV in r²SCAN with spin–orbit coupling.", "Within 0.3 eV of their top, the valence bands have maxima at Γ (one valley).", "The sums count the calculated bands' states within 1.2 eV of the band edges, with BoltzTraP2's limit on the Fermi function's argument (fd._FD_XMAX) set to 60. For the second set, our script finds the mean squared velocity at each energy in bins of 0.005 meV, on up to eight randomly shifted k-meshes.", "BoltzTraP2 interpolated the bands from 747 k-points that symmetry leaves distinct, and misses further points near the edges by about 1 meV. The crystal's lattice planes lie up to 9.1 Å apart, so each k-point near a band edge was put on a line of 16 across the zone, at right angles to those planes. As a check, the sums were repeated with lines of half as many, and with a Fourier series that is smoother from one line to the next, each time with other random shifts. That changes the given tables of Seebeck coefficients and conductivities by 1% or less, with a coefficient's size taken as at least 86 μV/K and at most 500.", "The undoped values hang on the gap, and the coefficient above all on the assumption that electrons and holes have the same relaxation time. At 600 and 900 K they hold only for a perfect crystal, since a real one's defects can outnumber so few carriers. At 300 K so few carriers cross the gap that they aren't given."]}, "run_times": {"this_property": ["r²SCAN single point, 2 runs (10 atoms): 8 s (36 k-points) and 15 s (120 k-points) on 4 vCPUs (AMD EPYC).", "r²SCAN single point with band energies, 2 runs (10 atoms, 36 k-points): 15 s (bands at 69 k-points) and 16 s (bands at 4 k-points) on 4 vCPUs.", "r²SCAN+SOC single point with band energies, 6 runs (10 atoms, 36 k-points): from 8 s (bands at 4 k-points) to 46 s (bands at 104 k-points) on 16 vCPUs, summing to 2.1 min.", "Gaussian-process model of a hybrid's correction to the bands, 3 runs: 2 s each on 4 vCPUs (AMD EPYC), summing to 6 s.", "HSE06+SOC single point with band energies, 2 runs (10 atoms, 18 k-points, light settings): 1.9 min (bands at 12 k-points) and 2.1 min (bands at 18 k-points) on 16 vCPUs (AMD EPYC).", "r²SCAN+SOC single point with band energies, 6 runs (10 atoms, 36 k-points): from 73 s (bands at 101 k-points) to 2.0 min (bands at 102 k-points) on 16 vCPUs (Intel Xeon), summing to 9.2 min.", "BoltzTraP2, band interpolation and Boltzmann transport, 3 runs (10 atoms, 10 bands): from 15 s (400 irreducible k-points) to 20 s (747 irreducible k-points) on 4 vCPUs (AMD EPYC), summing to 51 s.", "BoltzTraP2, band interpolation and search for valleys (10 atoms, 10 bands, 142 irreducible k-points): 3 s on 4 vCPUs (AMD EPYC).", "Together these used 4.2 vCPU-hours."]}}